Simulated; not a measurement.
{"formula": "BaMoO4", "space_group": "I4_1/a", "property": "the elastic constants, and the bulk, shear and Young's moduli", "method": {"name": "small strains, starting from the crystal as relaxed in r²SCAN+D4", "program": "our DFT code", "run_in": "r²SCAN+D4", "as_run": ["Our DFT code strained the relaxed crystal, in r²SCAN+D4."], "in_general": "The cell is strained slightly along each independent direction, its atoms are relaxed, and the elastic constants are read from the stresses, in the ground state's own method and magnetic order. The moduli are Hill's means for a dense polycrystal at 0 K. They say how a perfect crystal gives at first, and nothing of when it yields or breaks. Our DFT code, VASP or ABINIT gives the forces and stresses, and our own scripts fit the constants to them. Outside our DFT code they also relax the atoms, and they correct VASP's stress for its cutoff."}, "notes": ["Our DFT code strained the relaxed crystal, in r²SCAN+D4."], "structure": {"origin_choice": 2, "cell": {"a": 5.599, "c": 12.699}, "sites": [["Ba", "4a", 0, 0.25, 0.125], ["Mo", "4b", 0, 0.25, 0.625], ["O", "16f", 0.1222, 0.0177, 0.7028]], "relaxed_in": "r²SCAN+D4", "starting_structure": "a measured one from the Crystallography Open Database"}, "values": {"bulk_modulus_in_GPa": 65, "shear_modulus_in_GPa": 26, "Young's_modulus_in_GPa": 70}, "notes_on_the_results": {"notes": ["Elastic constants in GPa (atoms relaxed under strains of about 1%, x along a and y in the plane of a and b): C₁₁ = 100, C₁₂ = 59.0, C₁₃ = 46.5, C₃₃ = 87.9, C₄₄ = 29.4, C₆₆ = 35.8, C₁₆ = −12.0.", "A polycrystal, by Hill's mean: bulk modulus 65.4 GPa, shear modulus 26.3 GPa, Young's modulus 69.5 GPa, Poisson's ratio 0.32.", "A scan of these strained cells with the program dftd4 found no sharp step in D4."]}, "run_times": {"this_calculation": ["Our DFT code, r²SCAN+D4 relaxation in a fixed cell for the elastic constants, 5 runs (12 atoms, 128 k-points): from 7 s (2 steps) to 57 s (6 steps) on 16 vCPUs, summing to 2.7 min.", "dftd4, D4 dispersion coefficients under strain (12 atoms): 1 s on 4 vCPUs (Intel Xeon).", "Together these used 43 vCPU-minutes."]}}